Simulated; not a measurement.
{"formula": "Mg3Ge2O5(OH)4", "space_group": "P31m", "property": "refractive index and optical absorption", "method": {"name": "r²SCAN+rVV10 by independent particles, moved to HSE06's gap, without excitons, local fields, phonons or spin–orbit coupling", "program": "dft", "known_error": "In our tests on 54 crystals with direct gaps over 1.2 eV, it missed the refractive index measured below the gap by 3% on average, while Abbe numbers were about a quarter too high, and absorption near the edge was often only half the measured."}, "notes": ["Local fields would lower the index and the absorption most for light polarised perpendicular to its layers. In our tests on four layered semiconductors, that index less the one within the layers was 0.2 to 0.6 too high, so a large birefringence may be half the real one, and a small one many times too small or of the wrong sign.", "The remaining notes are on the crystal's structure and ground state.", "The gap in r²SCAN+rVV10 is typically 20 to 30% too narrow, by our tests."], "values": {"refractive_index_at_long_wavelengths": 1.61, "electronic_permittivity": 2.58, "refractive_index_at_589_nm": 1.62, "refractive_index_at_589_nm_by_polarisation": {"across c": 1.61, "along c": 1.65}, "birefringence_at_long_wavelengths": 0.042, "birefringence_at_589_nm": 0.042, "abbe_number": 56, "onset_of_direct_absorption_at_1_per_μm_eV": 4.87, "onset_above_band_gap_eV": 0.06, "onset_of_direct_absorption_at_10_per_μm_eV": 6.98, "direct_absorption_at_589_nm_per_μm": 0, "efficiency_of_an_ideal_solar_cell_0.5_μm_thick_by_direct_absorption_percent": 0.0}, "structure": {"cell": {"a": 5.4, "c": 7.397}, "sites": [["Mg", "3c", 0.33, 0, 0], ["Ge", "2b", "1/3", "2/3", 0.3888], ["O", "1a", 0, 0, 0.1528], ["O", "2b", "1/3", "2/3", 0.1573], ["O", "3c", 0.5811, 0, 0.4837], ["O", "3c", 0.6647, 0, 0.8726], ["H", "1a", 0, 0, 0.2827], ["H", "3c", 0.6575, 0, 0.7423]], "relaxed_in": "r²SCAN+rVV10", "starting_structure": "a calculated one from the Open Quantum Materials Database"}, "ground_state": {"method": "r²SCAN+rVV10", "program": "dft", "energy_above_hull_meV_per_atom": 0, "magnetic_order": "none"}, "notes_on_the_results": {"notes": ["Every transition is moved up by 1.27 eV, which makes the least direct gap 4.83 eV, as in HSE06. That is also its band gap, to within 0.02 eV.", "The transition across r²SCAN+rVV10's least direct gap, at Γ, is allowed: its Kane energy 2|p|²/m is 1.11 eV, as a mean over polarisations (1.7 across c and 0.00 along c). That is summed over the 2 transitions within about 0.03 eV of the lowest.", "Some polarisation reaches 1 per μm at 4.85 eV, and at 5.67 eV all of them do, a spread of 0.82 eV. By axis, it is first reached at 4.85 eV across c and 5.67 eV along c.", "Up to 12 eV, the mean ε₂, smoothed by 0.1 eV, has peaks of 1.4 at 8.6 eV and 2.6 at 11.6 eV.", "The onsets share the error of HSE06's gap. In our tests on crystals other than halides to which it gave 4 to 6 eV, HSE06 missed 14 measured band gaps by 0.4 eV on average, nearly always too narrow, and 28 edges of absorption by as much, either way."]}, "run_times": {"this_property": ["HSE06 single point (18 atoms, 24 k-points): 12 s on 16 vCPUs (AMD EPYC).", "r²SCAN+rVV10 single point with independent-particle optics (18 atoms, 81 k-points, 104 bands, k·p interpolation between the k-points): 30 s on 4 vCPUs (AMD EPYC).", "r²SCAN+rVV10 single point with independent-particle optics (18 atoms, 81 k-points, 1 k-point for the optics, 29 empty bands): 21 s on 4 vCPUs (AMD EPYC).", "Together these used 6.6 vCPU-minutes."]}}